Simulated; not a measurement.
{"formula": "BaCrThN4", "space_group": "P2_1/m", "property": "Bader charges", "method": {"name": "r²SCAN, with Bader's analysis of the density", "program": "our DFT code", "known_error": "In our tests on over 100 crystals, our DFT code's and VASP's mean charges of an element differed by 0.01 e in the median, and by about 0.3 e at most, in perchlorates, where our DFT code's match a calculation with all the electrons."}, "notes": ["Sites are numbered by element in the order of the structure's list, and are given only where an element's atoms differ by 0.05 e or more.", "A Bader charge is not an oxidation state: in a salt it's usually smaller, and in an alloy it also counts how the atoms share the space.", "Our own script averages the atoms' charges, and gives any maximum of the density on a bond between two like atoms of a non-metal or metalloid to those atoms.", "The values leave out spin–orbit coupling.", "The remaining notes are on the crystal's structure and ground state.", "The gap in r²SCAN is typically 20 to 30% too narrow, by our tests."], "values": {"mean_charges_e": {"Ba": 1.51, "Cr": 1.73, "Th": 2.49, "N": -1.43}, "charges_of_unlike_sites_e": {"N1": -1.38, "N2": -1.47, "N3": -1.44}, "mean_basin_volumes_Å3": {"Ba": 26.3, "Cr": 7.4, "Th": 18.7, "N": 16.7}}, "structure": {"cell": {"a": 5.927, "b": 5.608, "c": 7.482, "beta": 106.68}, "sites": [["Ba", "2e", 0.2208, 0.25, 0.425], ["Cr", "2e", 0.7283, 0.25, 0.8245], ["Th", "2e", 0.2674, 0.25, 0.9429], ["N", "2e", 0.9105, 0.25, 0.0471], ["N", "2e", 0.9141, 0.25, 0.6827], ["N", "4f", 0.4583, 0.5088, 0.2022]], "relaxed_in": "r²SCAN", "starting_structure": "a calculated one from the Alexandria database"}, "ground_state": {"method": "r²SCAN", "program": "our DFT code", "energy_above_hull_meV_per_atom": 6, "magnetic_order": "none"}, "run_times": {"this_property": ["Our DFT code, r²SCAN single point with Bader charges (14 atoms, 160 k-points): 62 s on 4 vCPUs (Intel Xeon)."]}}